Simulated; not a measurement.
{"formula": "PbFe2(SeO3)4", "space_group": "P1", "property": "band gap", "method": {"name": "HSE06, without phonons or spin–orbit coupling, but for the values that name the coupling", "program": "dft", "known_error": "In our tests on 44 magnetic insulators of 3d metals, HSE06 missed the measured gap, mostly an edge of absorption, by 0.7 eV on average, and was usually too wide."}, "notes": ["Whether the gap is direct is judged in the zone of the magnetic cell, which is twice as large as the crystal's primitive cell and folds its bands.", "Excitations within a partly filled d shell can absorb light far below this gap.", "That is with the moments along c, and is only an estimate, since a magnet's band edges may be other states in the two methods.", "The remaining notes are on the crystal's structure and ground state.", "r²SCAN+U can choose the wrong magnetic order, or give one to a crystal that really has none."], "values": {"band_gap_eV": 3.23, "gap_type": "indirect, but nearly direct", "least_direct_gap_eV": 3.25, "band_gap_with_spin_orbit_eV": 3.21, "sizes_of_the_largest_moments_within_atomic_spheres_μB": {"Fe": 4.05}}, "structure": {"cell": {"a": 5.252, "b": 6.793, "c": 7.711, "alpha": 94.08, "beta": 91.42, "gamma": 95.36}, "sites": [["Pb", "1a", -0.0318, 0.0023, 0.0056], ["Fe", "1a", 0.053, 0.9929, 0.4888], ["Fe", "1a", 0.5475, 0.4928, 0.9842], ["Se", "1a", 0.0377, 0.4423, 0.7304], ["Se", "1a", 0.0651, 0.5437, 0.2424], ["Se", "1a", 0.5349, 0.7897, 0.6592], ["Se", "1a", 0.5612, 0.1928, 0.3129], ["O", "1a", 0.0399, 0.7037, 0.417], ["O", "1a", 0.0621, 0.2828, 0.5543], ["O", "1a", 0.2061, 0.3423, 0.8929], ["O", "1a", 0.2655, 0.0672, 0.2793], ["O", "1a", 0.3579, 0.9826, 0.6422], ["O", "1a", 0.3768, 0.5958, 0.1938], ["O", "1a", 0.4909, 0.7483, 0.874], ["O", "1a", 0.6255, 0.2419, 0.1013], ["O", "1a", 0.7291, 0.3814, 0.7827], ["O", "1a", 0.7506, 0.0033, 0.3208], ["O", "1a", 0.834, 0.9153, 0.6874], ["O", "1a", 0.8966, 0.6455, 0.0795]], "relaxed_in": "r²SCAN+U (U = 2.5 eV on Fe)", "starting_structure": "a calculated one from the Materials Project"}, "ground_state": {"method": "r²SCAN+U", "program": "dft", "energy_above_hull_meV_per_atom": 0, "band_gap_eV": 2.33, "band_gap_with_spin_orbit_eV": 2.31, "magnetic_order": "antiferromagnetic"}, "notes_on_the_results": {"notes": ["The gap with spin–orbit coupling is HSE06's, less the 0.02 eV that the coupling takes from the gap in r²SCAN+U on this structure."]}, "run_times": {"this_property": ["HSE06 single point with band energies (38 atoms, 18 k-points, bands at 7 k-points, spin-polarised): 2.1 min on 32 vCPUs (Intel Xeon)."]}}